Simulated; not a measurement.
{"formula": "Y2RhAu3Ga4", "space_group": "P-4m2", "property": "orbital make-up of the electronic states", "method": {"name": "r²SCAN, with Löwdin's projections of the states", "program": "our DFT code", "known_error": "In our tests on 61 crystals, our DFT code and VASP agreed within 0.05 eV on a centre and 1 point on a share nine times in ten, but another choice of orbitals often changes a share by 10 to 60% of itself, and typically moves a centre by 0.1 eV, or by 0.3 for an early metal's d and 0.7 for a metal's p."}, "notes": ["Our DFT code projects the states on free atoms' orbitals, made orthogonal by Löwdin's method, and our own script averages over energy, so counts and shares are approximate.", "A shell's centre is the mean energy of the middle 80% of its filled states, over all its element's atoms, and its marks are the means around their 10% and 90% points. Its count includes its share of the bonds, so a formally empty shell has one too.", "Energies are from the Fermi level, and states are counted down to −12 eV, or −17 for Y 4d, Ga 4s and Ga 4p. A shell may have gaps between its marks, so its centre is a mean and needn't be a level. Weight in a distant band can pull a mark far out, and the centre too.", "Densities of states are of both spins, and are converged to about 5%, except beside narrow peaks and in dips. Those at the Fermi level are averaged over about 0.1 eV, so beside a steep edge they take in its tail.", "The rest of the states lies in shells that aren't named, such as most elements' outer s, or in no orbital, as between the atoms. Most metals' empty p shells aren't projected on, so their neighbours' counts and shares take in part of that weight.", "The d shell of Y is wide enough to take in part of the neighbours' states, so its weight in the filled states and at the Fermi level can be too high.", "These states are calculated without spin–orbit coupling, which would split Au 5d."], "structure": {"cell": {"a": 4.124, "c": 11.104}, "sites": [["Y", "2g", 0, 0.5, 0.245], ["Rh", "1a", 0, 0, 0], ["Au", "1b", 0.5, 0.5, 0], ["Au", "2g", 0, 0.5, 0.6444], ["Ga", "1c", 0.5, 0.5, 0.5], ["Ga", "1d", 0, 0, 0.5], ["Ga", "2g", 0, 0.5, 0.8683]], "relaxed_in": "r²SCAN", "starting_structure": "a calculated one from the Alexandria database"}, "values": {"filled_shells": {"Y 4d": {"electrons_per_atom": 2.0, "centre_eV": -2.62, "lower_mark_eV": -7.1, "upper_mark_eV": -0.3}, "Rh 4d": {"electrons_per_atom": 8.4, "centre_eV": -2.53, "lower_mark_eV": -4.6, "upper_mark_eV": -1.3}, "Au 5d": {"electrons_per_atom": 9.5, "centre_eV": -5.61, "lower_mark_eV": -6.7, "upper_mark_eV": -4.1}, "Ga 4s": {"electrons_per_atom": 1.2, "centre_eV": -6.98, "lower_mark_eV": -9.7, "upper_mark_eV": -2.0}, "Ga 4p": {"electrons_per_atom": 2.4, "centre_eV": -3.44, "lower_mark_eV": -7.3, "upper_mark_eV": -0.6}}, "states_at_the_fermi_level_per_eV_per_atom": 0.43, "mean_states_per_eV_per_atom_in_ranges_from_the_fermi_level": {"−1.5 to 0 eV": 0.45, "−0.3 to 0 eV": 0.4, "0 to 0.3 eV": 0.52, "0 to 1.5 eV": 0.41}, "shares_at_the_fermi_level_percent": {"Y 4d": 37, "Ga 4p": 33, "Rh 4d": 13, "Au 5d": 7, "Ga 4s": 3, "the rest": 8}, "states_at_the_fermi_level_per_eV_per_atom_of_its_element": {"Y 4d": 0.8, "Rh 4d": 0.53, "Au 5d": 0.097, "Ga 4s": 0.03, "Ga 4p": 0.35}}, "ground_state": {"method": "r²SCAN", "program": "our DFT code", "energy_above_hull_meV_per_atom": 48, "magnetic_order": "none"}, "notes_on_the_results": {"notes": ["Within 1.5 eV of the Fermi level the density of states, per eV and atom and averaged over about 0.1 eV, is highest (0.58) at +0.25 eV. Within 1.5 eV of the Fermi level it is lowest (0.29) at +1.25 eV."]}, "run_times": {"this_property": ["Our DFT code, r²SCAN single point with density of states (10 atoms, 324 k-points, 1,536-point k-mesh for the density of states): 36 s on 16 vCPUs (AMD EPYC)."]}}